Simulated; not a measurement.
{"formula": "YMoO4", "space_group": "C2/c", "property": "band gap", "method": {"name": "HSE06, without phonons or spin–orbit coupling", "program": "dft", "known_error": "In our one test on a magnet of a 4d or 5d metal HSE06's gap was about 2 eV wider than the measured one, and in 44 magnetic insulators of 3d metals it missed by 0.7 eV on average."}, "notes": ["Whether the gap is direct is judged in the zone of the magnetic cell, which is twice as large as the crystal's primitive cell and folds its bands.", "An atomic sphere holds only a third to three quarters of a 4d or 5d ion's spin.", "The remaining notes are on the crystal's structure and ground state.", "The gap in r²SCAN+U may be too narrow, but a U on Mo or W can also open a gap in a crystal that is really a metal.", "r²SCAN+U can choose the wrong magnetic order, or give one to a crystal that really has none.", "A U can give moments to a compound with one d electron that really has none, as it does the metal SrVO₃, and VO₂, whose ions really pair."], "caution": "Some of these results are doubtful; see the notes after them.", "structure": {"cell": {"a": 6.959, "b": 10.999, "c": 5.062, "beta": 131}, "sites": [["Y", "4e", 0, 0.1317, 0.25], ["Mo", "4e", 0, 0.6005, 0.25], ["O", "8f", 0.1472, 0.2936, 0.6431], ["O", "8f", 0.2421, 0.4663, 0.2065]], "relaxed_in": "r²SCAN+U (U = 2.7 eV on Mo)", "starting_structure": "a calculated one from the Alexandria database"}, "values": {"band_gap_eV": 1.42, "gap_type": "direct", "least_direct_gap_eV": 1.42, "sizes_of_the_largest_moments_within_atomic_spheres_μB": {"Mo": 0.47}}, "ground_state": {"method": "r²SCAN+U", "program": "dft", "energy_above_hull_meV_per_atom": 0, "band_gap_eV": 1.08, "magnetic_order": "antiferromagnetic"}, "notes_on_the_results": {"notes": ["HSE06 can hold up moments and open a false gap in a compound of a 4d or 5d metal that is really a metal, as many ruthenates and molybdates are.", "The remaining notes are on the crystal's structure and ground state.", "A U works against bonds between atoms of Mo or W, and favours moments in their place: in our tests with r²SCAN, it removed the pairs of MoO₂'s measured structure, and took the real La₂Mo₂O₇ from 9 to 67 meV per atom above the hull. Here such atoms have moments and lie near enough to bond, so those moments, the structure and any gap may be false, and the crystal may seem more stable than it is."]}, "run_times": {"this_property": ["HSE06 single point with band energies, 2 runs (24 atoms, 24 k-points, bands at 2 k-points, spin-polarised): 4.3 to 5.7 min each on 16 vCPUs (Intel Xeon).", "PBEsol+U single point, 2 runs (24 atoms, 12 k-points, spin-polarised): 6 to 18 s each on 4 vCPUs (AMD EPYC).", "PBEsol+U search for the lowest filling of the orbitals (24 atoms, 12 k-points, spin-polarised, light settings): 97 s on 4 vCPUs (AMD EPYC).", "Together these used 2.8 vCPU-hours."]}}